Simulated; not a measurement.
{"formula": "C13H21BrMgO", "space_group": "P-1", "property": "refractive index and optical absorption", "method": {"name": "r²SCAN+rVV10 by independent particles, moved to HSE06's gap, without excitons, local fields, phonons or spin–orbit coupling", "program": "dft", "known_error": "In our tests on three crystals of molecules or rare-gas atoms the refractive index was 6 to 9% too high, partly because their relaxed cells are denser than the measured ones."}, "notes": ["Local fields, which are strong in a molecule or a molecular ion, would lower the index most along its bonds, and can halve the birefringence, though they hardly changed a carbonate's.", "The onsets rest on HSE06's gap, which is too narrow in such crystals, and leave out excitons, which lower a real edge and so take back much of that error, or reverse it. In our two tests, that gap lay 0.3 and 0.4 eV above the measured edge of absorption.", "Coordinates of k are in the reciprocal axes of the conventional cell.", "The remaining notes are on the crystal's structure and ground state.", "In a crystal of molecules, the gap in r²SCAN+rVV10 was typically 35 to 45% narrower than by G₀W₀ in our tests."], "caution": "The crystal's structure or ground state is in some doubt; see the notes after the results.", "values": {"refractive_index_at_long_wavelengths": 1.67, "electronic_permittivity": 2.79, "refractive_index_at_589_nm": 1.7, "refractive_index_at_589_nm_by_polarisation": {"at 27° from a": 1.58, "at 51° from b": 1.74, "at 43° from c": 1.77}, "birefringence_at_long_wavelengths": 0.168, "birefringence_at_589_nm": 0.191, "abbe_number": 31, "onset_of_direct_absorption_at_1_per_μm_eV": 5.12, "onset_above_band_gap_eV": 0.03, "onset_of_direct_absorption_at_10_per_μm_eV": 5.16, "direct_absorption_at_589_nm_per_μm": 0, "efficiency_of_an_ideal_solar_cell_0.5_μm_thick_by_direct_absorption_percent": 0.0}, "structure": {"cell": {"a": 7.532, "b": 8.438, "c": 12.224, "alpha": 86.28, "beta": 81.87, "gamma": 63.23}, "sites": [["Mg", "2i", 0.0626, 0.4224, 0.3604], ["H", "2i", -0.0004, 0.5504, 0.0975], ["H", "2i", 0.0474, 0.701, 0.8408], ["H", "2i", 0.0642, 0.9765, 0.7573], ["H", "2i", 0.0709, 0.0959, 0.3164], ["H", "2i", 0.0984, 0.649, 0.1785], ["H", "2i", 0.1784, 0.863, 0.6314], ["H", "2i", 0.1779, 0.6206, 0.0349], ["H", "2i", 0.1975, 0.8791, 0.0934], ["H", "2i", 0.1024, 0.0749, 0.0128], ["H", "2i", 0.2975, 0.6683, 0.7996], ["H", "2i", 0.2649, 0.0864, 0.8301], ["H", "2i", 0.2962, 1.0327, 0.0933], ["H", "2i", 0.3786, 0.3767, 0.5832], ["H", "2i", 0.3653, 0.0069, 0.3859], ["H", "2i", 0.3263, 0.748, 0.3162], ["H", "2i", 0.4396, 0.5495, 0.6101], ["H", "2i", 0.3711, 0.0809, 0.6414], ["H", "2i", 0.4684, 0.2469, 0.772], ["H", "2i", 0.4469, 0.3598, 0.9628], ["H", "2i", 0.4856, 0.1276, 0.4224], ["H", "2i", 0.5497, 0.411, 0.789], ["C", "2i", 0.0775, 0.8695, 0.7063], ["C", "2i", 0.1555, 0.6976, 0.7703], ["C", "2i", 0.1369, 0.5586, 0.109], ["C", "2i", 0.2382, 0.9706, 0.0412], ["C", "2i", 0.308, 0.2995, 0.2357], ["C", "2i", 0.3043, 0.3784, 0.1301], ["C", "2i", 0.389, 0.4534, 0.6486], ["C", "2i", 0.3862, 0.9551, 0.8416], ["C", "2i", 0.3917, 0.8758, 0.9455], ["C", "2i", 0.4528, 0.2933, 0.0423], ["C", "2i", 0.4692, 0.1308, 0.2475], ["C", "2i", 0.489, 0.0406, 0.3586], ["C", "2i", 0.5271, 0.334, 0.7289], ["O", "2i", 0.1856, 0.5497, 0.702], ["Br", "2i", 0.0053, 0.2868, 0.5511]], "relaxed_in": "r²SCAN+rVV10", "starting_structure": "a measured one from the Crystallography Open Database"}, "ground_state": {"method": "r²SCAN+rVV10", "program": "dft", "energy_above_hull_meV_per_atom": 152, "magnetic_order": "none"}, "notes_on_the_results": {"notes": ["Every transition is moved up by 0.80 eV, which makes the least direct gap 5.12 eV, as in HSE06. The band gap in HSE06 is 5.10 eV, and without phonons nothing is absorbed between the two.", "The transition across r²SCAN+rVV10's least direct gap, at a point near k = (0.12, −0.24, 0.23), is weak: its Kane energy 2|p|²/m is 0.55 eV, as a mean over polarisations. The first transition at that point whose mean Kane energy is 1 eV or more lies 0.29 eV higher. But absorption is strong just above that gap, so the transition across the least direct gap doesn't describe the edge.", "Some polarisation reaches 1 per μm at 5.12 eV, and at 5.30 eV all of them do, a spread of 0.18 eV. The first polarisation lies at 46° from b and the last at 22° from a, 80° apart.", "Up to 12 eV, the mean ε₂, smoothed by 0.1 eV, has a peak of 4.6 at 5.7 eV.", "The remaining notes are on the crystal's structure and ground state.", "The crystal's relaxation moved far from the starting structure.", "Its volume ends 9% smaller than in the measured structure from which it began. The calculation leaves out thermal and zero-point expansion."]}, "run_times": {"this_property": ["HSE06 single point with band energies (74 atoms, 12 k-points, bands at 8 k-points): 22 s on 32 vCPUs (AMD EPYC).", "r²SCAN+rVV10 single point with independent-particle optics (74 atoms, 32 k-points, 16-point k-mesh for the optics, 267 bands, k·p interpolation between the k-points): 1.8 min on 16 vCPUs (Intel Xeon).", "r²SCAN+rVV10 single point with independent-particle optics (74 atoms, 32 k-points, 1 k-point for the optics, 109 empty bands): 43 s on 16 vCPUs (Intel Xeon).", "Together these used 51 vCPU-minutes."]}}